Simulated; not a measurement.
{"formula": "TiTa3Ir4", "space_group": "P4/mmm", "property": "orbital make-up of the electronic states", "method": {"name": "r²SCAN, with Löwdin's projections of the states", "program": "our DFT code", "known_error": "In our tests on 61 crystals, our DFT code and VASP agreed within 0.05 eV on a centre and 1 point on a share nine times in ten, but another choice of orbitals often changes a share by 10 to 60% of itself, and typically moves a centre by 0.1 eV, or by 0.3 for an early metal's d and 0.7 for a metal's p."}, "notes": ["Our DFT code projects the states on free atoms' orbitals, made orthogonal by Löwdin's method, and our own script averages over energy, so counts and shares are approximate.", "A shell's centre is the mean energy of the middle 80% of its filled states, over all its element's atoms, and its marks are the means around their 10% and 90% points. Its count includes its share of the bonds, so a formally empty shell has one too.", "Energies are from the Fermi level, and states are counted down to −12 eV, or −17 for Ti 3d and Ta 5d. A shell may have gaps between its marks, so its centre is a mean and needn't be a level. Weight in a distant band can pull a mark far out, and the centre too.", "Densities of states are of both spins, and are converged to about 5%, except beside narrow peaks and in dips. Those at the Fermi level are averaged over about 0.1 eV, so beside a steep edge they take in its tail.", "The rest of the states lies in shells that aren't named, such as most elements' outer s, or in no orbital, as between the atoms. Most metals' empty p shells aren't projected on, so their neighbours' counts and shares take in part of that weight.", "These states are calculated without spin–orbit coupling, which would split Ir 5d and Ta 5d."], "structure": {"cell": {"a": 2.886, "c": 14.957}, "sites": [["Ti", "1a", 0, 0, 0], ["Ta", "1b", 0, 0, 0.5], ["Ta", "2g", 0, 0, 0.244], ["Ir", "2h", 0.5, 0.5, 0.1129], ["Ir", "2h", 0.5, 0.5, 0.3727]], "relaxed_in": "r²SCAN", "starting_structure": "a calculated one from the Alexandria database"}, "values": {"filled_shells": {"Ti 3d": {"electrons_per_atom": 2.8, "centre_eV": -3.08, "lower_mark_eV": -5.6, "upper_mark_eV": -0.5}, "Ta 5d": {"electrons_per_atom": 3.9, "centre_eV": -2.94, "lower_mark_eV": -5.8, "upper_mark_eV": -0.4}, "Ir 5d": {"electrons_per_atom": 7.9, "centre_eV": -3.54, "lower_mark_eV": -5.6, "upper_mark_eV": -1.4}}, "states_at_the_fermi_level_per_eV_per_atom": 0.67, "mean_states_per_eV_per_atom_in_ranges_from_the_fermi_level": {"−1.5 to 0 eV": 0.75, "−0.3 to 0 eV": 0.67, "0 to 0.3 eV": 0.65, "0 to 1.5 eV": 0.65}, "shares_at_the_fermi_level_percent": {"Ta 5d": 47, "Ir 5d": 25, "Ti 3d": 18, "the rest": 11}, "states_at_the_fermi_level_per_eV_per_atom_of_its_element": {"Ti 3d": 0.95, "Ta 5d": 0.83, "Ir 5d": 0.33}}, "ground_state": {"method": "r²SCAN", "program": "our DFT code", "energy_above_hull_meV_per_atom": 10, "magnetic_order": "none"}, "notes_on_the_results": {"notes": ["Within 1.5 eV of the Fermi level the density of states, per eV and atom and averaged over about 0.1 eV, is highest (0.95) at the upper end of that range. Within 1.5 eV of the Fermi level it is lowest (0.50) at +1.00 eV."]}, "run_times": {"this_property": ["Our DFT code, r²SCAN single point with density of states (8 atoms, 432 k-points, 2,645-point k-mesh for the density of states): 14 s on 16 vCPUs (AMD EPYC)."]}}